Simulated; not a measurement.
{"series": "infrared bands: on α-cristobalite SiO₂(101) with 4.9 single silanols per nm²: Si(nPr)L₃ binds at O–H and loses L as HL", "what_changes": "the ligand L", "about": "These values are gathered from the members' own records, and the series may have further members that aren't given here. A pair of members is compared in the methods that have both. The methods disagree on it if two put it in opposite orders, each by more than any stated margin, and it's otherwise too close to tell if one is within that margin. Signs are counted likewise. A percentage is null where the mean size is within the margin. Agreement between methods doesn't show that they're right.", "quantities": [{"quantity": "the harmonic wavenumber of the mean C–H stretch of CH₃ on C, after the step, in cm⁻¹", "methods_and_checks": ["Plane-wave PAW DFT on slabs in VASP 6.6.1, with each method's force constants at its own minimum, for the atoms around the named group alone. In the quantity's name, M stands for an added group's central atom, A for one of the face's own atoms other than C, N, O or a chalcogen, and Hal for a halogen. A mean is over r²SCAN+rVV10's modes of that motion, by our code's assignment, whatever their phase or intensity, so neither it nor a highest mode need be where a member's band peaks. The other methods' modes are matched to those. Anharmonicity, which these values lack, lowers a stretch of H by about 4%, or more if it's hydrogen-bonded. Against 27 measured bands of groups on oxides and nitrides, mostly as powders or films, r²SCAN+rVV10's wavenumbers (with anharmonicity for stretches of H, and otherwise harmonic) are a median 1.5% off, or 27 cm⁻¹, with 11 too high. 25 are within 6%, and the worst is 9% off. Of 24 differences of 20 cm⁻¹ or more between like bands, 19 have the right sign, and their median error is 60%. 2 more measured bands couldn't be matched with a calculated one. 1 hadn't finished, and couldn't turn the verdict. That missed our marks, which were a median of 2.5%, nine in ten within 6%, four signs in five, and differences to 50%."], "members": [{"member": "Cl", "r²SCAN+rVV10": 3064.0, "rev-vdW-DF2": 2985.0, "PBEsol": 3002.0}, {"member": "OMe", "r²SCAN+rVV10": 3062.0, "rev-vdW-DF2": 2981.0, "PBEsol": 2994.0}], "agreement": {"margin": 10.0, "all methods": {"on_each_member's_sign": {"agree": 2, "disagree": 0}, "on_each_pair's_order": {"agree": 0, "disagree": 0, "too_close_to_tell": 1}}, "rev-vdW-DF2 against r²SCAN+rVV10": {"on_each_member's_sign": {"agree": 2, "disagree": 0}, "on_each_pair's_order": {"agree": 0, "disagree": 0, "too_close_to_tell": 1}, "mean_difference": -80.0, "mean_absolute_difference_as_percent_of_the_mean_size": 2.6, "mean_absolute_difference_in_changes_between_members_as_percent_of_their_mean_size": null}, "PBEsol against r²SCAN+rVV10": {"on_each_member's_sign": {"agree": 2, "disagree": 0}, "on_each_pair's_order": {"agree": 0, "disagree": 0, "too_close_to_tell": 1}, "mean_difference": -65.0, "mean_absolute_difference_as_percent_of_the_mean_size": 2.1, "mean_absolute_difference_in_changes_between_members_as_percent_of_their_mean_size": null}}}, {"quantity": "the harmonic wavenumber of the mean C–H stretch of CH₂ on two C, after the step, in cm⁻¹", "methods_and_checks": ["Plane-wave PAW DFT on slabs in VASP 6.6.1, with each method's force constants at its own minimum, for the atoms around the named group alone. In the quantity's name, M stands for an added group's central atom, A for one of the face's own atoms other than C, N, O or a chalcogen, and Hal for a halogen. A mean is over r²SCAN+rVV10's modes of that motion, by our code's assignment, whatever their phase or intensity, so neither it nor a highest mode need be where a member's band peaks. The other methods' modes are matched to those. Anharmonicity, which these values lack, lowers a stretch of H by about 4%, or more if it's hydrogen-bonded. Against 27 measured bands of groups on oxides and nitrides, mostly as powders or films, r²SCAN+rVV10's wavenumbers (with anharmonicity for stretches of H, and otherwise harmonic) are a median 1.5% off, or 27 cm⁻¹, with 11 too high. 25 are within 6%, and the worst is 9% off. Of 24 differences of 20 cm⁻¹ or more between like bands, 19 have the right sign, and their median error is 60%. 2 more measured bands couldn't be matched with a calculated one. 1 hadn't finished, and couldn't turn the verdict. That missed our marks, which were a median of 2.5%, nine in ten within 6%, four signs in five, and differences to 50%."], "members": [{"member": "Cl", "r²SCAN+rVV10": 3032.0, "rev-vdW-DF2": 2955.0, "PBEsol": 2970.0}, {"member": "OMe", "r²SCAN+rVV10": 3040.0, "rev-vdW-DF2": 2960.0, "PBEsol": 2973.0}], "agreement": {"margin": 10.0, "all methods": {"on_each_member's_sign": {"agree": 2, "disagree": 0}, "on_each_pair's_order": {"agree": 0, "disagree": 0, "too_close_to_tell": 1}}, "rev-vdW-DF2 against r²SCAN+rVV10": {"on_each_member's_sign": {"agree": 2, "disagree": 0}, "on_each_pair's_order": {"agree": 0, "disagree": 0, "too_close_to_tell": 1}, "mean_difference": -78.5, "mean_absolute_difference_as_percent_of_the_mean_size": 2.6, "mean_absolute_difference_in_changes_between_members_as_percent_of_their_mean_size": null}, "PBEsol against r²SCAN+rVV10": {"on_each_member's_sign": {"agree": 2, "disagree": 0}, "on_each_pair's_order": {"agree": 0, "disagree": 0, "too_close_to_tell": 1}, "mean_difference": -64.5, "mean_absolute_difference_as_percent_of_the_mean_size": 2.1, "mean_absolute_difference_in_changes_between_members_as_percent_of_their_mean_size": null}}}, {"quantity": "the harmonic wavenumber of the mean C–H stretch of CH₂ on C and M, after the step, in cm⁻¹", "methods_and_checks": ["Plane-wave PAW DFT on slabs in VASP 6.6.1, with each method's force constants at its own minimum, for the atoms around the named group alone. In the quantity's name, M stands for an added group's central atom, A for one of the face's own atoms other than C, N, O or a chalcogen, and Hal for a halogen. A mean is over r²SCAN+rVV10's modes of that motion, by our code's assignment, whatever their phase or intensity, so neither it nor a highest mode need be where a member's band peaks. The other methods' modes are matched to those. Anharmonicity, which these values lack, lowers a stretch of H by about 4%, or more if it's hydrogen-bonded. Against 27 measured bands of groups on oxides and nitrides, mostly as powders or films, r²SCAN+rVV10's wavenumbers (with anharmonicity for stretches of H, and otherwise harmonic) are a median 1.5% off, or 27 cm⁻¹, with 11 too high. 25 are within 6%, and the worst is 9% off. Of 24 differences of 20 cm⁻¹ or more between like bands, 19 have the right sign, and their median error is 60%. 2 more measured bands couldn't be matched with a calculated one. 1 hadn't finished, and couldn't turn the verdict. That missed our marks, which were a median of 2.5%, nine in ten within 6%, four signs in five, and differences to 50%."], "members": [{"member": "Cl", "note": "Here it's the mean C–H stretch of CH₂ on C and Si.", "r²SCAN+rVV10": 3024.0, "rev-vdW-DF2": 2944.0, "PBEsol": 2964.0}, {"member": "OMe", "note": "Here it's the mean C–H stretch of CH₂ on C and Si.", "r²SCAN+rVV10": 3019.0, "rev-vdW-DF2": 2936.0, "PBEsol": 2956.0}], "agreement": {"margin": 10.0, "all methods": {"on_each_member's_sign": {"agree": 2, "disagree": 0}, "on_each_pair's_order": {"agree": 0, "disagree": 0, "too_close_to_tell": 1}}, "rev-vdW-DF2 against r²SCAN+rVV10": {"on_each_member's_sign": {"agree": 2, "disagree": 0}, "on_each_pair's_order": {"agree": 0, "disagree": 0, "too_close_to_tell": 1}, "mean_difference": -81.5, "mean_absolute_difference_as_percent_of_the_mean_size": 2.7, "mean_absolute_difference_in_changes_between_members_as_percent_of_their_mean_size": null}, "PBEsol against r²SCAN+rVV10": {"on_each_member's_sign": {"agree": 2, "disagree": 0}, "on_each_pair's_order": {"agree": 0, "disagree": 0, "too_close_to_tell": 1}, "mean_difference": -61.5, "mean_absolute_difference_as_percent_of_the_mean_size": 2.0, "mean_absolute_difference_in_changes_between_members_as_percent_of_their_mean_size": null}}}, {"quantity": "the harmonic wavenumber of the mean umbrella of CH₃ on C, after the step, in cm⁻¹", "methods_and_checks": ["Plane-wave PAW DFT on slabs in VASP 6.6.1, with each method's force constants at its own minimum, for the atoms around the named group alone. In the quantity's name, M stands for an added group's central atom, A for one of the face's own atoms other than C, N, O or a chalcogen, and Hal for a halogen. A mean is over r²SCAN+rVV10's modes of that motion, by our code's assignment, whatever their phase or intensity, so neither it nor a highest mode need be where a member's band peaks. The other methods' modes are matched to those. Anharmonicity, which these values lack, lowers a stretch of H by about 4%, or more if it's hydrogen-bonded. Against 27 measured bands of groups on oxides and nitrides, mostly as powders or films, r²SCAN+rVV10's wavenumbers (with anharmonicity for stretches of H, and otherwise harmonic) are a median 1.5% off, or 27 cm⁻¹, with 11 too high. 25 are within 6%, and the worst is 9% off. Of 24 differences of 20 cm⁻¹ or more between like bands, 19 have the right sign, and their median error is 60%. 2 more measured bands couldn't be matched with a calculated one. 1 hadn't finished, and couldn't turn the verdict. That missed our marks, which were a median of 2.5%, nine in ten within 6%, four signs in five, and differences to 50%."], "members": [{"member": "Cl", "r²SCAN+rVV10": 1393.0, "rev-vdW-DF2": 1359.0, "PBEsol": 1338.0}, {"member": "OMe", "r²SCAN+rVV10": 1395.0, "rev-vdW-DF2": 1361.0, "PBEsol": 1339.0}], "agreement": {"margin": 10.0, "all methods": {"on_each_member's_sign": {"agree": 2, "disagree": 0}, "on_each_pair's_order": {"agree": 0, "disagree": 0, "too_close_to_tell": 1}}, "rev-vdW-DF2 against r²SCAN+rVV10": {"on_each_member's_sign": {"agree": 2, "disagree": 0}, "on_each_pair's_order": {"agree": 0, "disagree": 0, "too_close_to_tell": 1}, "mean_difference": -34.0, "mean_absolute_difference_as_percent_of_the_mean_size": 2.4, "mean_absolute_difference_in_changes_between_members_as_percent_of_their_mean_size": null}, "PBEsol against r²SCAN+rVV10": {"on_each_member's_sign": {"agree": 2, "disagree": 0}, "on_each_pair's_order": {"agree": 0, "disagree": 0, "too_close_to_tell": 1}, "mean_difference": -55.5, "mean_absolute_difference_as_percent_of_the_mean_size": 4.0, "mean_absolute_difference_in_changes_between_members_as_percent_of_their_mean_size": null}}}, {"quantity": "the harmonic wavenumber of the mean scissor of CH₂ on C and M, after the step, in cm⁻¹", "methods_and_checks": ["Plane-wave PAW DFT on slabs in VASP 6.6.1, with each method's force constants at its own minimum, for the atoms around the named group alone. In the quantity's name, M stands for an added group's central atom, A for one of the face's own atoms other than C, N, O or a chalcogen, and Hal for a halogen. A mean is over r²SCAN+rVV10's modes of that motion, by our code's assignment, whatever their phase or intensity, so neither it nor a highest mode need be where a member's band peaks. The other methods' modes are matched to those. Anharmonicity, which these values lack, lowers a stretch of H by about 4%, or more if it's hydrogen-bonded. Against 27 measured bands of groups on oxides and nitrides, mostly as powders or films, r²SCAN+rVV10's wavenumbers (with anharmonicity for stretches of H, and otherwise harmonic) are a median 1.5% off, or 27 cm⁻¹, with 11 too high. 25 are within 6%, and the worst is 9% off. Of 24 differences of 20 cm⁻¹ or more between like bands, 19 have the right sign, and their median error is 60%. 2 more measured bands couldn't be matched with a calculated one. 1 hadn't finished, and couldn't turn the verdict. That missed our marks, which were a median of 2.5%, nine in ten within 6%, four signs in five, and differences to 50%."], "members": [{"member": "Cl", "note": "Here it's the mean scissor of CH₂ on C and Si.", "r²SCAN+rVV10": 1423.0, "rev-vdW-DF2": 1383.0, "PBEsol": 1361.0}, {"member": "OMe", "note": "Here it's the mean scissor of CH₂ on C and Si.", "r²SCAN+rVV10": 1432.0, "rev-vdW-DF2": 1391.0, "PBEsol": 1365.0}], "agreement": {"margin": 10.0, "all methods": {"on_each_member's_sign": {"agree": 2, "disagree": 0}, "on_each_pair's_order": {"agree": 0, "disagree": 0, "too_close_to_tell": 1}}, "rev-vdW-DF2 against r²SCAN+rVV10": {"on_each_member's_sign": {"agree": 2, "disagree": 0}, "on_each_pair's_order": {"agree": 0, "disagree": 0, "too_close_to_tell": 1}, "mean_difference": -40.5, "mean_absolute_difference_as_percent_of_the_mean_size": 2.8, "mean_absolute_difference_in_changes_between_members_as_percent_of_their_mean_size": null}, "PBEsol against r²SCAN+rVV10": {"on_each_member's_sign": {"agree": 2, "disagree": 0}, "on_each_pair's_order": {"agree": 0, "disagree": 0, "too_close_to_tell": 1}, "mean_difference": -64.5, "mean_absolute_difference_as_percent_of_the_mean_size": 4.5, "mean_absolute_difference_in_changes_between_members_as_percent_of_their_mean_size": null}}}, {"quantity": "the harmonic wavenumber of the highest heavy-atom stretch of O on A and M, after the step, in cm⁻¹", "methods_and_checks": ["Plane-wave PAW DFT on slabs in VASP 6.6.1, with each method's force constants at its own minimum, for the atoms around the named group alone. In the quantity's name, M stands for an added group's central atom, A for one of the face's own atoms other than C, N, O or a chalcogen, and Hal for a halogen. A mean is over r²SCAN+rVV10's modes of that motion, by our code's assignment, whatever their phase or intensity, so neither it nor a highest mode need be where a member's band peaks. The other methods' modes are matched to those. Anharmonicity, which these values lack, lowers a stretch of H by about 4%, or more if it's hydrogen-bonded. Against 27 measured bands of groups on oxides and nitrides, mostly as powders or films, r²SCAN+rVV10's wavenumbers (with anharmonicity for stretches of H, and otherwise harmonic) are a median 1.5% off, or 27 cm⁻¹, with 11 too high. 25 are within 6%, and the worst is 9% off. Of 24 differences of 20 cm⁻¹ or more between like bands, 19 have the right sign, and their median error is 60%. 2 more measured bands couldn't be matched with a calculated one. 1 hadn't finished, and couldn't turn the verdict. That missed our marks, which were a median of 2.5%, nine in ten within 6%, four signs in five, and differences to 50%."], "members": [{"member": "Cl", "note": "Here it's the highest heavy-atom stretch of O on two Si.", "r²SCAN+rVV10": 1107.0, "rev-vdW-DF2": 1065.0, "PBEsol": 1087.0}, {"member": "OMe", "note": "Here it's the highest heavy-atom stretch of O on two Si.", "r²SCAN+rVV10": 1149.0, "rev-vdW-DF2": 1107.0, "PBEsol": 1120.0}], "agreement": {"margin": 10.0, "all methods": {"on_each_member's_sign": {"agree": 2, "disagree": 0}, "on_each_pair's_order": {"agree": 1, "disagree": 0}}, "rev-vdW-DF2 against r²SCAN+rVV10": {"on_each_member's_sign": {"agree": 2, "disagree": 0}, "on_each_pair's_order": {"agree": 1, "disagree": 0}, "mean_difference": -42.0, "mean_absolute_difference_as_percent_of_the_mean_size": 3.7, "mean_absolute_difference_in_changes_between_members_as_percent_of_their_mean_size": 0.0}, "PBEsol against r²SCAN+rVV10": {"on_each_member's_sign": {"agree": 2, "disagree": 0}, "on_each_pair's_order": {"agree": 1, "disagree": 0}, "mean_difference": -24.5, "mean_absolute_difference_as_percent_of_the_mean_size": 2.2, "mean_absolute_difference_in_changes_between_members_as_percent_of_their_mean_size": 21.4}}}, {"quantity": "the harmonic wavenumber of the highest heavy-atom stretch of OH on A, after the step, in cm⁻¹", "methods_and_checks": ["Plane-wave PAW DFT on slabs in VASP 6.6.1, with each method's force constants at its own minimum, for the atoms around the named group alone. In the quantity's name, M stands for an added group's central atom, A for one of the face's own atoms other than C, N, O or a chalcogen, and Hal for a halogen. A mean is over r²SCAN+rVV10's modes of that motion, by our code's assignment, whatever their phase or intensity, so neither it nor a highest mode need be where a member's band peaks. The other methods' modes are matched to those. Anharmonicity, which these values lack, lowers a stretch of H by about 4%, or more if it's hydrogen-bonded. Against 27 measured bands of groups on oxides and nitrides, mostly as powders or films, r²SCAN+rVV10's wavenumbers (with anharmonicity for stretches of H, and otherwise harmonic) are a median 1.5% off, or 27 cm⁻¹, with 11 too high. 25 are within 6%, and the worst is 9% off. Of 24 differences of 20 cm⁻¹ or more between like bands, 19 have the right sign, and their median error is 60%. 2 more measured bands couldn't be matched with a calculated one. 1 hadn't finished, and couldn't turn the verdict. That missed our marks, which were a median of 2.5%, nine in ten within 6%, four signs in five, and differences to 50%."], "members": [{"member": "Cl", "note": "Here it's the highest heavy-atom stretch of OH on Si.", "r²SCAN+rVV10": 987.0, "rev-vdW-DF2": 959.0, "PBEsol": 972.0}, {"member": "OMe", "note": "Here it's the highest heavy-atom stretch of OH on Si.", "r²SCAN+rVV10": 1009.0, "rev-vdW-DF2": 985.0, "PBEsol": 1005.0}], "agreement": {"margin": 10.0, "all methods": {"on_each_member's_sign": {"agree": 2, "disagree": 0}, "on_each_pair's_order": {"agree": 1, "disagree": 0}}, "rev-vdW-DF2 against r²SCAN+rVV10": {"on_each_member's_sign": {"agree": 2, "disagree": 0}, "on_each_pair's_order": {"agree": 1, "disagree": 0}, "mean_difference": -26.0, "mean_absolute_difference_as_percent_of_the_mean_size": 2.6, "mean_absolute_difference_in_changes_between_members_as_percent_of_their_mean_size": 18.2}, "PBEsol against r²SCAN+rVV10": {"on_each_member's_sign": {"agree": 2, "disagree": 0}, "on_each_pair's_order": {"agree": 1, "disagree": 0}, "mean_difference": -9.5, "mean_absolute_difference_as_percent_of_the_mean_size": 1.0, "mean_absolute_difference_in_changes_between_members_as_percent_of_their_mean_size": 50.0}}}]}